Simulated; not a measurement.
{"step": "HCOOH* → CHOH* + O*", "covered_by": "(EtCp)*, 3 in the cell, or 1.9 a nm²", "abbreviations": {"EtCp": "ethylcyclopentadienyl, C7H9"}, "face": "Ru(0001)", "about": "Part of a network of reactions for the thermal atomic layer deposition of Ru on itself. The slab was cut from the crystal at rev-vdW-DF2's lattice (a = 2.711, c = 4.276 Å), and is 6.4 Å thick, with its lowest 50% of atoms held. In rev-vdW-DF2's tests of this slab with Cl, CO and an adatom, a finer k-mesh than the energies' moved an energy of adsorption by up to 0.01 eV (0.5%), a wider cell (where the site was the same) by 0.01 eV (0.6%), and more held layers by 0.07 eV (3.3%), where the percentages are of those energies' mean size.", "method": "Plane-wave PAW DFT in our DFT code. rev-vdW-DF2 made the structures and vibrations, from starts that learned potentials proposed, and r²SCAN+rVV10, optB88-vdW and RPBE are single points on those structures. optB88-vdW is close kin to rev-vdW-DF2, so their agreement shows little. RPBE has no dispersion, so it binds large fragments too weakly, to the slab and to each other. A star marks what is adsorbed. Energies are electronic, with no zero-point energy unless they say so. PET-MAD ran with D3 dispersion. The slab is Ru100, with its lowest 50 atoms held, in a cell of 1.59 nm² by 25 Å, with a dipole correction. Its k-mesh is 2×2 shifted for structures and 3×3 shifted for energies, which are extrapolated from a Gaussian smearing of 0.2 eV. Each energy had a search for lower electronic states. rev-vdW-DF2's also tested for a magnet, and the other methods have spin only where it found one. In a bond or a structure the slab's atoms are marked (s) and the layer's (l), and z is from the slab's highest atom under the layer alone. Atoms count as bonded within 1.22 times the sum of their covalent radii plus 0.1 Å, and hollows of different stacking aren't told apart. Wavenumbers are with the slab held still, so by the reduced mass the stretch of a bond to one of its atoms is too low, by up to about half where that atom is much the lighter. The layer is held still too, so the stretch of a heavy atom's bond to one of its light atoms can be several times too low. The layer's copies are spectators, and whatever the equation names is added to them. Every structure has that same count, which stay whole on the slab but are arranged anew, and its energy is taken against the layer alone, as its own search arranged it, which needn't be the lowest way. What is added can squeeze the spectators into the rest of a small cell, which can cost more than on a wide face at this coverage. Only a metal atom that is added, bare or in a complex, may bond to spectators, and not if one of its ligands is their like. Any other bond to one counts as another species, and so as another step. Whether such a layer would form, or last at a process's temperature, isn't tested here. Each reactant and product is at its lowest found, in a cell of its own with the whole layer.", "the_layer_alone_in_rev-vdW-DF2": {"copies_by_their_bonds": {"C to 1 Ru (×4); C to 2 Ru": 2, "C to 1 Ru (×5)": 1}}, "search": "The learned potential PET-MAD began 18 scans and 40 guesses with the bonds half made, tried tops in 64 further arrangements of the spectators, and refined the lowest. DFT tried 3 of its lowest paths, and a lower one may exist. Moves between sites, of the spectators too, are taken to be faster than the step.", "known_errors": ["Against 15 barriers of small molecules on Ru, Rh, Ir and NiAl, derived from measurements (three are those of functionals that match molecular beams, one of them RPBE), the mean absolute error was 0.41 eV (46% of the mean size) in rev-vdW-DF2, 0.50 (55%) in r²SCAN+rVV10, 0.35 (39%) in optB88-vdW and 0.16 (18%) in RPBE. On average rev-vdW-DF2 put the 7 from the gas 0.56 eV (77%) too low, the 5 splittings on the surface 0.29 eV (31%) too low and the 3 recombinations 0.28 eV (22%) too high. In rev-vdW-DF2, 29 differences between them of over 0.2 eV (0.87 on average) were 58% off, and 86% had the right sign. So rev-vdW-DF2 missed our pass mark (0.2 eV and 25%, with differences under 50% off and 85% right in sign). RPBE met it. Trends between faces are barely tested. No measured case had a halogen, a precursor or a large ligand, or was on Mo or a silicide.", "That check is of clean faces. Among spectators only two values were checked, water's binding among O on Ru and CO's barrier to burning among O on Rh (with 0.44 of a layer, against the measured 0.5), and the mean absolute error was 0.18 eV (20% of the mean size) in rev-vdW-DF2, 0.33 (37%) in r²SCAN+rVV10, 0.18 (21%) in optB88-vdW and 0.27 (30%) in RPBE. These are too few for a pass.", "A lower arrangement may exist. A fragment that is no step's reactant has seldom had such a start.", "Of 161 random states and tops on covered faces, a search twice as long from another seed found one lower by over 0.1 eV for 29 (18%), by 1.12 eV at most, and only a higher one for 25. It found one for 1 of the 2 that had none.", "In 14 random cases with no spin in the narrower cells, VASP's r²SCAN+rVV10 gave the saddles' heights over their two ends within 0.008 eV of this program's on average (1.0% of their mean size), and 0.04 eV at worst."], "outcome": "The top is a saddle that was converged on DFT's forces, with a negative curvature along its mode. DFT relaxations from its two sides gave the structures before and after it. Those could stop at 0.05 eV/Å, so either may be a shelf and no true minimum.", "top_above_the_reactants_eV": {"covered": {"rev-vdW-DF2": 0.71, "r²SCAN+rVV10": 0.7, "optB88-vdW": 0.77, "RPBE": 1.21, "range": "0.51 eV, 60% of their mean size (0.07 eV without RPBE)"}, "clean": {"rev-vdW-DF2": 0.59, "r²SCAN+rVV10": 0.55, "optB88-vdW": 0.63, "RPBE": 0.9}}, "top_above_the_free_molecule_eV": {"covered": {"rev-vdW-DF2": -0.04, "r²SCAN+rVV10": -0.21, "optB88-vdW": -0.07, "RPBE": 1.31, "range": "1.52 eV, 373% of their mean size (0.17 eV without RPBE)", "signs": "differ, but only by RPBE's"}, "clean": {"rev-vdW-DF2": -0.25, "r²SCAN+rVV10": -0.47, "optB88-vdW": -0.23, "RPBE": 0.72}}, "top_above_the_products_eV": {"covered": {"rev-vdW-DF2": 1.21, "r²SCAN+rVV10": 1.36, "optB88-vdW": 1.19, "RPBE": 0.92, "range": "0.44 eV, 38% of their mean size (0.17 eV without RPBE)"}, "clean": {"rev-vdW-DF2": 1.2, "r²SCAN+rVV10": 1.31, "optB88-vdW": 1.19, "RPBE": 1.06}}, "reaction_energy_eV": {"covered": {"rev-vdW-DF2": -0.5, "r²SCAN+rVV10": -0.65, "optB88-vdW": -0.42, "RPBE": 0.29, "range": "0.94 eV, 202% of their mean size (0.23 eV without RPBE)", "signs": "differ, but only by RPBE's"}, "clean": {"rev-vdW-DF2": -0.61, "r²SCAN+rVV10": -0.76, "optB88-vdW": -0.56, "RPBE": -0.15}}, "rise_of_the_top_from_the_clean_face_eV": {"rev-vdW-DF2": 0.21, "r²SCAN+rVV10": 0.25, "optB88-vdW": 0.16, "RPBE": 0.59, "range": "0.43 eV, 142% of their mean size (0.09 eV without RPBE)", "signs": "agree"}, "rates": {"about": "By transition-state theory, at kT/h over the highest in free energy of the top and the two sides, with no tunnelling, diffusion or count of equivalent paths. Where two fragments meet, a constant is per site, and is to be multiplied by both coverages. The adsorbate's atoms vibrate harmonically on a rigid slab, with imaginary modes and those under 50 cm⁻¹ raised to that, which understates the entropy of what is loosely bound. They leave out the layer's own vibrations and the entropy of its arrangements.", "°C": [200, 300, 400], "forward": {"rev-vdW-DF2_zero_point_change_to_the_top_eV": -0.03, "rev-vdW-DF2_prefactor_over_the_top_at_300_°C_per_s": "1.2e+12", "log10_rate_constant_per_s": {"rev-vdW-DF2": [4.8, 6.1, 7.0], "r²SCAN+rVV10": [4.8, 6.1, 7.0], "optB88-vdW": [4.1, 5.6, 6.6], "RPBE": [-0.5, 1.7, 3.3], "range": [5.3, 4.4, 3.7], "range_without_RPBE": [0.7, 0.5, 0.4]}}, "backward": {"rev-vdW-DF2_zero_point_change_to_the_top_eV": 0.01, "rev-vdW-DF2_prefactor_over_the_top_at_300_°C_per_s": "1.1e+13", "log10_rate_constant_per_s": {"rev-vdW-DF2": [0.1, 2.3, 3.9], "r²SCAN+rVV10": [-1.5, 1.0, 2.8], "optB88-vdW": [0.3, 2.5, 4.1], "RPBE": [3.1, 4.9, 6.1], "range": [4.6, 3.9, 3.3], "range_without_RPBE": [1.8, 1.5, 1.3]}}, "from_the_gas": {"about": "Of an ideal gas that is trapped at every collision, and then either leaves or takes this step, on 15 sites a nm². It assumes a free way to where the path begins, which may be a ready hole in the layer, so the real chance may be orders of magnitude lower.", "collisions_per_site_and_s_at_10_Pa": [12000.0, 11000.0, 10000.0], "log10_chance_per_collision_if_the_way_in_is_free": {"rev-vdW-DF2": [-4.2, -4.3, -4.3], "r²SCAN+rVV10": [-2.4, -2.8, -3.0], "optB88-vdW": [-3.9, -4.0, -4.0], "RPBE": [-18.6, -16.2, -14.4], "range": [16.2, 13.4, 11.4], "range_without_RPBE": [1.8, 1.5, 1.3]}}}, "in_rev-vdW-DF2": {"apart": {"HCOOH*": "O to 1 Ru", "CHOH*": "C to 2 Ru; O to 1 Ru", "O*": "O to 3 Ru"}, "along_the_path": {"before": {"eV_against_the_top_on_the_structures_mesh": -0.26, "parting_O1–C2_Å": 1.38, "bonded": "O to 2 Ru; C to 1 Ru"}, "top": {"eV_against_the_top_on_the_structures_mesh": 0.0, "parting_O1–C2_Å": 1.84, "bonded": "O to 3 Ru; C to 1 Ru"}, "after": {"eV_against_the_top_on_the_structures_mesh": -1.02, "parting_O1–C2_Å": 2.97, "bonded": "O to 3 Ru; C to 2 Ru"}}, "at_the_top": {"bonds_to_the_slab_Å": {"O1–Ru(s)": [2.09, 2.09, 2.11], "C2–Ru(s)": [2.02]}, "own_bonds_Å": {"C2–H3": 1.1, "C2–O4": 1.32, "O4–H5": 1.01}, "bader_charge_e": -0.77, "bader_charges_e": {"O1": -0.86, "C2": 0.62, "H3": 0.06, "O4": -1.1, "H5": 0.52}, "work_function_eV": {"the_layer_alone": 3.76, "with_it": 3.77}, "wavenumbers_cm-1": "300i 125 149 277 296 373 426 526 653 971 1174 1207 1357 2958 3021", "to_the_nearest_spectators_Å": ["H3–H(l) 2.09", "O1–H(l) 2.24", "O4–H(l) 3.12"], "structure_Å": "O1 0.00 0.00 1.28; C2 -1.37 -0.98 2.01; H3 -1.74 -0.20 2.68; O4 -0.92 -2.00 2.73; H5 -0.70 -2.76 2.11; Ru(s) -1.43 -0.86 -0.01; Ru(s) 1.31 -0.84 -0.11; Ru(s) -0.05 1.58 -0.08; H(l) -1.83 1.88 2.46; H(l) 1.89 0.37 2.43; H(l) -3.81 -3.12 2.40"}}, "notes": ["Some of the clean face's values are from a cell of another width."], "doubts": ["The barrier to getting through the layer from the gas has no estimate here, and may be what limits this step.", "Some of these results are doubtful; see the notes after them."], "notes_on_the_results": {"doubts": ["In rev-vdW-DF2 2 of 4 starts of CHOH* didn't stay as they were. The lowest of those became COH* + H*, 0.73 eV below the given state, which may be short-lived.", "In rev-vdW-DF2 1 of 4 starts of CHOH* on the clean face didn't stay as they were. The lowest of those became COH* + H*, 0.90 eV below the given state, which may be short-lived."]}, "run_times": ["a search for a fragment's layers with the learned potential PET-MAD (244 atoms): 4,527 s on 16 vCPUs (AMD EPYC).", "anneals by molecular dynamics, and relaxations with a learned potential, and not DFT (148 atoms): 138 s on one shared H100.", "relaxations with a learned potential, and not DFT (148 atoms): 2 s on one shared H100.", "rev-vdW-DF2 relaxation of a slab in our DFT code, 4 runs (148 atoms): 525 to 856 s each on 16 vCPUs (AMD EPYC).", "rev-vdW-DF2 single point on a slab in our DFT code, with a search for lower electronic states, 4 runs (148 to 153 atoms): 71 to 1,102 s each on 16 vCPUs (AMD EPYC).", "a search for a fragment's poses with the learned potential PET-MAD (105 atoms): 618 s on 16 vCPUs (AMD EPYC).", "a search for a step's saddles with the learned potential PET-MAD, 2 runs (105 to 153 atoms): 1,487 to 2,458 s each on 16 vCPUs (AMD EPYC).", "a search for a fragment's poses among spectators with the learned potential PET-MAD (153 atoms): 745 s on 16 vCPUs (Intel Xeon).", "rev-vdW-DF2 search for a saddle and its ends in our DFT code, with the learned potential PET-MAD choosing the steps (153 atoms): 1,561 s on 16 vCPUs (AMD EPYC).", "r²SCAN+rVV10 single point on a slab in our DFT code, with a search for lower electronic states, 2 runs (148 to 153 atoms): 371 to 614 s each on 16 vCPUs (AMD EPYC).", "optB88-vdW single point on a slab in our DFT code, with a search for lower electronic states, 2 runs (148 to 153 atoms): 127 to 160 s each on 16 vCPUs (AMD EPYC).", "RPBE single point on a slab in our DFT code, with a search for lower electronic states, 2 runs (148 to 153 atoms): 97 to 282 s each on 16 vCPUs (AMD EPYC, Intel Xeon).", "rev-vdW-DF2 force constants of an adsorbate by finite differences in our DFT code (153 atoms): 1,384 s on 16 vCPUs (AMD EPYC)."]}